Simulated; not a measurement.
{"formula": "RbAuH2F8", "space_group": "C2/m", "property": "effective masses", "method": {"name": "r²SCAN+rVV10 without spin–orbit coupling or phonons, as the bare bands' conductivity masses, averaged over each edge's carriers at 300 K", "program": "The DFT code and BoltzTraP2 26.3.1"}, "notes": ["A carrier's mass is the harmonic mean over directions.", "The distance to the next band is the least at one k-point, among the states within 0.1 eV of the edge.", "Values are capped at 50 mₑ. A heavier mass is only rough, and the interpolation's noise can make it far too light.", "Coordinates of k are in the reciprocal axes of the conventional cell.", "The remaining notes are on the crystal's structure and ground state.", "In our tests on compounds of Rh, Ir, Pd, Pt or Au with oxygen or a halogen, the gap in r²SCAN+rVV10 was typically 30 to 50% narrower than HSE06's, which may itself be too wide."], "caution": "Some of these results are doubtful; see the notes after them.", "values": {"electron_mass_mₑ": 8.4, "electron_masses_by_direction_mₑ": {"along b": 4.4, "along a": 8.6, "normal to the ab plane": "over 50"}, "electron_density_of_states_mass_mₑ": 8.0, "effective_density_of_conduction_states_at_300_K_per_cm3": 5.7e+20, "conduction_bottom_at": "zone-boundary point k = (1, 0, 0)", "distance_to_the_next_conduction_band_eV": 0.08, "hole_mass_mₑ": 4.0, "hole_masses_by_direction_mₑ": {"along a": 2.6, "along b": 3.0, "normal to the ab plane": 42}, "hole_density_of_states_mass_mₑ": 6.2, "effective_density_of_valence_states_at_300_K_per_cm3": 3.8e+20, "valence_top_at": "zone-boundary point k = (1, 0, −0.5)", "distance_to_the_next_valence_band_eV": 0.14}, "structure": {"cell": {"a": 8.299, "b": 5.398, "c": 7.826, "beta": 102.18}, "sites": [["Rb", "2a", 0, 0, 0], ["Au", "2c", 0, 0, 0.5], ["H", "4i", 0.3123, 0, 0.7596], ["F", "4i", 0.2355, 0, 0.5436], ["F", "4i", 0.3262, 0, 0.8832], ["F", "8j", 0.0143, 0.2431, 0.6795]], "relaxed_in": "r²SCAN+rVV10", "starting_structure": "a calculated one from the Alexandria database"}, "ground_state": {"method": "r²SCAN+rVV10", "program": "dft", "energy_above_hull_meV_per_atom": 38, "magnetic_order": "none"}, "notes_on_the_results": {"notes": ["Electrons, whose edge lies at the zone-boundary point k = (1, 0, 0): 4.37 mₑ along b, 8.62 along a and 82 normal to the ab plane, with a harmonic mean of 8.40. Their density-of-states mass, with all bands and valleys, is 8.03 mₑ. At the edge's own wavevector, the next band lies 0.38 eV higher. Among the states within 0.1 eV of the edge, that vertical distance falls to about 0.08 eV.", "The valence band comes within 0.02 eV of its top at the zone-boundary point k = (1, 0, 0) too.", "The remaining notes are on the crystal's structure and ground state.", "The crystal's relaxation began in space group P-1 with 12 atoms in the primitive cell, and ended within 0.03 Å of the higher symmetry of space group C2/m.", "The crystal's strongest bonds, judged by their lengths, formed layers before its relaxation, and now form a three-dimensional network."], "on_the_method": {"known_error": "We have no test on bands as narrow as its electrons' and holes', whose masses depend strongly on the functional, and whose real carriers often hop as small polarons."}}, "run_times": {"this_property": ["r²SCAN+rVV10 single point with band energies, 5 runs (12 atoms, 60 k-points): from 9 s (bands at 87 k-points) to 22 s (bands at 320 k-points) on 16 vCPUs (Intel Xeon), summing to 73 s.", "r²SCAN+rVV10 single point with band energies (12 atoms, 60 k-points, bands at 1 k-point): 10 s on 4 vCPUs (Intel Xeon).", "BoltzTraP2, band interpolation and Boltzmann transport (12 atoms, 5 bands, 524 irreducible k-points): 13 s on 4 vCPUs (AMD EPYC).", "Together these used 21 vCPU-minutes."]}}